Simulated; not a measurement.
{"formula": "Sr2GeSe4", "space_group": "P2_1/m", "property": "band gap", "method": {"name": "HSE06, without phonons or spin–orbit coupling, but for the values that name the coupling", "program": "dft", "known_error": "In our tests on 150 semiconductors to which it gave 1 to 4 eV, HSE06 missed the measured gap by 0.3 eV on average, and was up to about 1 eV too narrow in ionic ones."}, "notes": ["Coordinates of k are in the reciprocal axes of the conventional cell."], "values": {"band_gap_eV": 2.25, "gap_type": "indirect", "valence_top_at": "Γ", "conduction_bottom_at": "zone-boundary point k = (0.5, 0, 0)", "least_direct_gap_eV": 2.3, "least_direct_gap_at": "Γ", "band_gap_with_spin_orbit_eV": 2.21}, "measured": ["Measured on Sr2GeSe4 (Ama2): band gap 2.0 eV (optical)."], "structure": {"cell": {"a": 7.002, "b": 6.978, "c": 8.461, "beta": 107.83}, "sites": [["Sr", "2e", 0.2304, 0.25, 0.0575], ["Sr", "2e", 0.2556, 0.25, 0.5638], ["Ge", "2e", 0.774, 0.25, 0.1969], ["Se", "2e", 0.5865, 0.25, 0.3847], ["Se", "2e", 0.5945, 0.25, 0.9132], ["Se", "4f", 0.0005, 0.0076, 0.7427]], "relaxed_in": "r²SCAN+rVV10", "starting_structure": "a calculated one from the Open Quantum Materials Database"}, "ground_state": {"method": "r²SCAN+rVV10", "program": "dft", "energy_above_hull_meV_per_atom": 13, "band_gap_eV": 1.75, "magnetic_order": "none"}, "notes_on_the_results": {"notes": ["The gap with spin–orbit coupling is HSE06's, less the 0.04 eV that the coupling takes from the gap in r²SCAN on this structure.", "The remaining notes are on the crystal's structure and ground state.", "The crystal lies 13 meV per atom above another structure of this formula, a measured one (COD 1536638) in space group Ama2."]}, "run_times": {"this_property": ["HSE06 single point with band energies (14 atoms, 24 k-points, bands at 4 k-points): 28 s on 16 vCPUs (AMD EPYC).", "r²SCAN single point, 2 runs (14 atoms): 14 s (24 k-points) and 32 s (96 k-points) on 4 vCPUs (Intel Xeon).", "r²SCAN single point with band energies (14 atoms, 24 k-points, bands at 84 k-points): 30 s on 16 vCPUs (Intel Xeon).", "r²SCAN single point with band energies (14 atoms, 24 k-points, bands at 32 k-points): 31 s on 4 vCPUs (AMD EPYC).", "r²SCAN+SOC single point with band energies (14 atoms, 24 k-points, with a search for the band edges over many further k-points): 19 s on 16 vCPUs (AMD EPYC).", "Together these used 26 vCPU-minutes.", "Of these, the runs added for a study of the band edges with spin–orbit coupling (methods run: r²SCAN, r²SCAN+SOC) used 18 vCPU-minutes.", "A calculation may also rest on runs that weren't added for it."]}}